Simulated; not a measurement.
{"formula": "Ti3TaFe", "space_group": "C2/m", "property": "electric field gradients and quadrupole couplings", "method": {"name": "r²SCAN", "program": "dft", "known_error": "In our tests on 74 crystals, none a known magnet or with a U, 83 quadrupole couplings lay typically 10% from the measured ones, but small ones can be far off, and in four salts with nearly degenerate d orbitals Fe's Mössbauer splittings were mostly 1.6 to 3 times too large."}, "notes": ["The gradients are for atoms at rest. Vzz is the tensor's principal value of largest size. A coupling is the size of eQVzz/h, for the isotope's tabulated quadrupole moment Q (Stone, IAEA, INDC(NDS)-0833, 2021). A site's number counts its element's sites in the structure's order.", "Spin–orbit coupling is left out, which can move the gradients at and beside Ta. In our tests it moved some heavy elements' by next to nothing, and Bi's in Bi₂Se₃ by over half.", "The gradients are those of the magnetic state, whose order, uneven filling of the orbitals or slight distortion can give a site a gradient or an asymmetry that the structure's symmetry forbids. Where it makes a site's atoms differ, the largest is given. An NQR line leaves out the hyperfine field of that order, which would split it.", "The remaining notes are on the crystal's structure and ground state.", "r²SCAN puts the magnetic metals Cr, Fe and Co too low in energy beside many of their compounds, so one that has been made can seem unstable, most of all where that element is among its competing phases.", "r²SCAN can give a metal moments that are too large, or that the real one lacks, and can choose the wrong order."], "caution": "Some of these results are doubtful; see the notes after them.", "values": {"sites": {"Ti1": {"Vzz_1e21_V_per_m2": -0.56, "asymmetry": 0.34, "Vzz_axis": "at 68° to its shortest bond (to Fe)", "isotope": "49Ti", "quadrupole_coupling_size_MHz": 3.37, "highest_NQR_line_MHz": 0.714}, "Ti2": {"Vzz_1e21_V_per_m2": -2.15, "asymmetry": 0.95, "Vzz_axis": "along b", "isotope": "49Ti", "quadrupole_coupling_size_MHz": 12.9, "highest_NQR_line_MHz": 2.49}, "Ti3": {"Vzz_1e21_V_per_m2": 0.96, "asymmetry": 0.07, "Vzz_axis": "along b", "isotope": "49Ti", "quadrupole_coupling_size_MHz": 5.74, "highest_NQR_line_MHz": 1.23}, "Ta": {"Vzz_1e21_V_per_m2": 7.9, "asymmetry": 0.62, "isotope": "181Ta", "quadrupole_coupling_size_MHz": 605, "highest_NQR_line_MHz": 124}, "Fe": {"Vzz_1e21_V_per_m2": 0.88, "asymmetry": 0.91}}}, "structure": {"cell": {"a": 15.668, "b": 3.027, "c": 6.796, "beta": 102.74}, "sites": [["Ti", "4i", 0.0028, 0, 0.214], ["Ti", "4i", 0.1861, 0, 0.8813], ["Ti", "4i", 0.2004, 0, 0.3277], ["Ta", "4i", 0.4016, 0, 0.452], ["Fe", "4i", 0.4005, 0, 0.9441]], "relaxed_in": "r²SCAN", "starting_structure": "a calculated one from the Alexandria database"}, "ground_state": {"method": "r²SCAN", "program": "dft", "energy_above_hull_meV_per_atom": 73, "magnetic_order": "antiferromagnetic", "kind_of_order_is_decided_in_this_method": false}, "notes_on_the_results": {"notes": ["At Ta and Fe, a coarser mesh of k-points may change the gradient by up to a quarter, or by 0.04 × 10²¹ V/m² where it is small.", "Where the asymmetry is near 1, Vzz's sign and axis say little.", "The remaining notes are on the crystal's structure and ground state.", "The magnetic order is undecided, since the lowest states are too close to rank with confidence."]}, "run_times": {"this_property": ["r²SCAN single point with electric field gradients, 2 runs (20 atoms, spin-polarised): 1.8 min (308 k-points) and 3.7 min (640 k-points) on 16 vCPUs."]}}